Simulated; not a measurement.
{"formula": "Ca2Au4In3", "space_group": "Cmce", "property": "Bader charges", "method": {"name": "r²SCAN, with Bader's analysis of the density", "program": "our DFT code", "known_error": "In our tests on over 100 crystals, our DFT code's and VASP's mean charges of an element differed by 0.01 e in the median, and by about 0.3 e at most, in perchlorates, where our DFT code's match a calculation with all the electrons."}, "notes": ["Sites are numbered by element in the order of the structure's list, and are given only where an element's atoms differ by 0.05 e or more.", "A Bader charge is not an oxidation state: in a salt it's usually smaller, and in an alloy it also counts how the atoms share the space.", "Our own script averages the atoms' charges, and gives any maximum of the density on a bond between two like atoms of a non-metal or metalloid to those atoms.", "Electrons between the atoms, as in an electride, count as an atom's unless the density has a maximum there.", "The values leave out spin–orbit coupling."], "values": {"mean_charges_e": {"Ca": 1.44, "Au": -1.04, "In": 0.42}, "charges_of_unlike_sites_e": {"Au1": -0.96, "Au2": -1.12, "In1": 0.48, "In2": 0.4}, "mean_basin_volumes_Å3": {"Ca": 14.7, "Au": 27.8, "In": 20.8}}, "structure": {"cell": {"a": 6.135, "b": 16.891, "c": 7.837}, "sites": [["Ca", "8f", 0, 0.0996, 0.4031], ["Au", "8e", 0.25, 0.4345, 0.25], ["Au", "8f", 0, 0.1685, 0.031], ["In", "4a", 0, 0, 0], ["In", "8e", 0.25, 0.2665, 0.25]], "relaxed_in": "r²SCAN", "starting_structure": "a calculated one from the Alexandria database"}, "ground_state": {"method": "r²SCAN", "program": "our DFT code", "energy_above_hull_meV_per_atom": 44, "magnetic_order": "none"}, "run_times": {"this_property": ["Our DFT code, r²SCAN single point with Bader charges (18 atoms, 216 k-points): 31 s on 16 vCPUs (Intel Xeon)."]}}